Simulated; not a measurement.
{"formula": "CdTiO3", "space_group": "R-3", "property": "phonon spectrum", "method": {"name": "harmonic phonons by finite displacements in r²SCAN", "program": "The DFT code for the forces and phonopy 4.13 for the interpolation, with our own scripts for the force constants and sums", "known_error": "In our tests of r²SCAN on insulators without moments, the highest optical frequency at Γ, without any longitudinal shift, was typically 1.3% from the measured one (91 crystals) and the entropy at 298 K 1.2% (62), with nine in ten within about 6 and 4%, but one soft polar mode was 30% too low."}, "notes": ["The force constants are from frozen waves at 8 distinct wavevectors, on a superlattice that is at least 15 Å across.", "The LO–TO splitting is from Born charges and ε∞ found by perturbation theory with r²SCAN.", "The optical frequencies at Γ are without the shift of the longitudinal modes.", "The sums over the modes are given whether or not the crystal survives to each temperature, and leave out anharmonicity and thermal expansion.", "An instability between the calculated wavevectors could be missed, as could a weak one to a uniform strain.", "The Debye temperature is that of a Debye spectrum with the same mean frequency, and can lie far from the usual one, which rests on the sound waves.", "The dispersion's lines are in the reciprocal axes of the conventional cell, and run from Γ up to the wave that doubles the primitive cell. A point with * is interpolated, which is least sure for the lowest branches, and can make a real mode imaginary. At ζ = 0 the longitudinal modes have their shift for that direction.", "Wavevectors q are in the reciprocal axes of the conventional cell.", "The remaining notes are on the crystal's structure and ground state.", "In a wide-gap oxide of Ti, V, Nb, Ta, Mo or W, the gap in r²SCAN is typically 0 to 15% below the measured edge of absorption, by our tests."], "structure": {"cell": {"a": 5.247, "c": 14.866}, "sites": [["Cd", "6c", 0, 0, 0.1368], ["Ti", "6c", 0, 0, 0.3505], ["O", "18f", 0.0112, 0.3896, 0.9259]], "relaxed_in": "r²SCAN", "starting_structure": "a calculated one from the Materials Project"}, "values": {"has_imaginary_modes": false, "highest_frequency_cm-1": 748, "optical_frequencies_at_gamma_cm-1": [115, 143, 143, 174, 174, 180, 220, 243, 243, 278, 278, 318, 318, 336, 367, 396, 396, 458, 465, 465, 488, 492, 492, 595, 595, 683, 693], "highest_longitudinal_frequency_at_gamma_cm-1": 743, "frequencies_at_zone_boundary_cm-1": {"q = (1/2, 0, 1/2)": [74, 85, 97, 99, 125, 127, 161, 199, 200, 244, 251, 269, 282, 290, 301, 321, 339, 375, 395, 424, 429, 439, 442, 493, 534, 573, 626, 656, 693, 730], "q = (0, 1/2, 1)": [83, 91, 94, 103, 112, 136, 146, 194, 203, 241, 254, 266, 284, 303, 303, 323, 345, 349, 396, 407, 435, 445, 481, 495, 561, 594, 596, 649, 696, 703], "q = (0, 0, 3/2)": [88, 88, 94, 94, 96, 163, 173, 173, 200, 210, 253, 253, 289, 289, 333, 333, 348, 350, 363, 363, 464, 471, 471, 527, 527, 575, 575, 597, 689, 746]}, "dispersion_cm-1": {"(ζ, 0, 0)": {"ζ = 0": [0, 0, 0, 115, 143, 143, 174, 180, 183, 220, 243, 243, 278, 318, 318, 325, 336, 367, 396, 448, 458, 465, 465, 488, 492, 595, 595, 683, 693, 736], "ζ = 3/4": [66, 84, 94, 104, 131, 146, 153, 185, 206, 219, 252, 263, 276, 305, 317, 318, 350, 359, 378, 414, 442, 455, 478, 521, 539, 556, 604, 625, 691, 733], "ζ = 3/2": [83, 91, 94, 103, 112, 136, 146, 194, 203, 241, 254, 266, 284, 303, 303, 323, 345, 349, 396, 407, 435, 445, 481, 495, 561, 594, 596, 649, 696, 703]}, "(ζ, ζ, 0)": {"ζ = 0": [0, 0, 0, 115, 143, 143, 174, 180, 183, 220, 243, 243, 278, 318, 318, 325, 336, 367, 396, 448, 458, 465, 465, 488, 492, 595, 595, 683, 693, 736], "ζ = 1/3*": [76, 92, 94, 108, 114, 138, 148, 180, 191, 251, 274, 280, 286, 297, 312, 322, 332, 343, 386, 413, 439, 453, 458, 465, 553, 586, 624, 659, 699, 707], "ζ = 1/2": [83, 91, 94, 103, 112, 136, 146, 194, 203, 241, 254, 266, 284, 303, 303, 323, 345, 349, 396, 407, 435, 445, 481, 495, 561, 594, 596, 649, 696, 703]}, "(0, 0, ζ)": {"ζ = 0": [0, 0, 0, 115, 143, 143, 174, 174, 220, 243, 243, 245, 278, 278, 318, 318, 336, 370, 396, 396, 458, 465, 465, 492, 492, 594, 595, 595, 693, 743], "ζ = 3/4*": [47, 47, 95, 113, 128, 128, 175, 175, 213, 231, 243, 243, 287, 287, 321, 321, 341, 361, 385, 385, 462, 466, 466, 507, 507, 587, 587, 597, 689, 748], "ζ = 3/2": [88, 88, 94, 94, 96, 163, 173, 173, 200, 210, 253, 253, 289, 289, 333, 333, 348, 350, 363, 363, 464, 471, 471, 527, 527, 575, 575, 597, 689, 746]}}, "density_of_states": {"bin_width_cm-1": 40, "percent_of_modes": [0, 3, 11, 7, 6, 4, 9, 9, 9, 4, 6, 8, 3, 3, 4, 3, 2, 5, 2]}, "mean_frequency_cm-1": 342, "mean_frequency_by_element_cm-1": {"Cd": 129, "Ti": 313, "O": 423}, "debye_temperature_of_the_mean_frequency_K": 657, "widest_gap_cm-1": 0, "zero_point_energy_meV_per_atom": 63.7, "vibrational_free_energy_meV_per_atom": {"50 K": 63, "100 K": 62, "200 K": 52, "298 K": 35, "600 K": -54, "1000 K": -228}, "vibrational_entropy_J_per_K_mol_atoms": {"50 K": 1.4, "100 K": 5.1, "200 K": 13.3, "298 K": 20.3, "600 K": 35.4, "1000 K": 47.6}, "isochoric_heat_capacity_J_per_K_mol_atoms": {"50 K": 3.1, "100 K": 8.1, "200 K": 15.6, "298 K": 19.4, "600 K": 23.3, "1000 K": 24.3}, "isochoric_specific_heat_at_298_K_J_per_g_K": 0.466, "mean_on_site_force_constant_N_per_m": {"Cd": 142, "Ti": 349, "O": 194}, "rms_displacement_along_one_axis_at_298_K_Å": {"Cd": 0.08, "Ti": 0.069, "O": 0.081}, "rms_displacement_along_one_axis_at_0_K_Å": {"Cd": 0.037, "Ti": 0.039, "O": 0.056}, "rms_displacement_by_axis_at_298_K_Å": {"Cd": {"c": 0.083, "perpendicular to c": 0.079}, "Ti": {"c": 0.072, "perpendicular to c": 0.067}, "O": {"c": 0.086, "perpendicular to c": 0.079}}}, "measured": ["The measured highest Raman-active phonon that isn't an LO mode is 694 cm⁻¹, by Raman spectroscopy, on a powder (Kharkwal et al., 2012).", "A measured frequency includes anharmonicity, which a harmonic one leaves out, and a mode that the measurement doesn't see can lie higher.", "Measured on CdTiO3 (phase not stated): heat capacity 98.5 J/(mol K) (298 K).", "Measured: standard entropy 104.6 J/(mol K) (hexagonal, 298 K)."], "ground_state": {"method": "r²SCAN", "program": "dft", "energy_above_hull_meV_per_atom": 0, "magnetic_order": "none"}, "notes_on_the_results": {"notes": ["The zone's boundary is listed only where a wave doubles the cell. The softest mode there has 78% of its kinetic energy on Cd and 15% on O, and moves the atoms mostly perpendicular to c. Cd moves furthest.", "The spectrum has no gap wider than 6 cm⁻¹."]}, "run_times": {"this_property": ["r²SCAN single point, 48 runs: from 7 s (10 atoms, 128 k-points) to 64 s (20 atoms, 64 k-points) on 4 vCPUs, summing to 28 min.", "r²SCAN single point, 60 runs (40 atoms, 32 k-points): 18 to 48 s each on 16 vCPUs, summing to 31 min.", "r²SCAN DFPT permittivity and Born charges with their ground state (10 atoms, 98 k-points, further k-points of its own for the field's response): 14 s on 4 vCPUs (Intel Xeon 6975P-C).", "phonopy, phonon spectrum and thermal properties from given force constants (10 atoms): 6 s on 4 vCPUs (Intel Xeon).", "phonopy, phonon density of states from given force constants (10 atoms): 3 s on 4 vCPUs (Intel Xeon).", "phonopy, phonon dispersion from given force constants (10 atoms): 2 s on 4 vCPUs (Intel Xeon).", "Together these used 10 vCPU-hours."]}}